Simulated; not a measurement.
{"material": "amorphous Zr₅₇Al₄₃ oxide", "family": "amorphous high-κ oxides", "design": {"base": "Zr", "second": "Al", "second_percent": 43, "third": null, "third_percent": 0, "fourth": null, "fourth_percent": 0, "nitrogen": 0}, "nominal_atomic_percent": {"Al": 15.44, "O": 64.09, "Zr": 20.47}, "method": "One cell of this glass, which learned potentials quenched from the melt and DFT then relaxed. One cell's values scatter about the glass's. Springs kept the hot anions from pairing. So fast a quench leaves more disorder than a real glass has, and the composition may really crystallise or unmix. VASP then calculated the cells in r²SCAN+rVV10 at one k-point, without spin. A cell counts as relaxed if no force is over 0.15 eV/Å. A learned potential proposes how the ions follow a strain or a field, and directions in which it slides are pinned. That can leave one cell's modulus a fifth too high. The moduli are Voigt's averages, an upper bound. Neighbours are counted within 1.32 times the cation's usual distance to its three nearest anions, and their means are over the cations. The mean bond length averages each kind of bond's median. The formation energy is from the elements' crystals and molecules, whose runs had their own cutoff and k-meshes, with no correction. The electrons' responses are plain r²SCAN's. The spectrum is of independent electrons on a finer mesh, with the empty bands raised by HSE06's shift. Tauc's line is fitted where α is 30,000 to 200,000 per cm, and no gap is given where it ends well below the cells' lowest transitions. The index is at 633 nm, from ε∞ in a finite field, with that spectrum's dispersion.", "check_against_measurements": {"summary": "Against measurements on dense films and bulk glasses of oxides and oxynitrides, this method's mean error, and its root-mean-square error in a change, were: density 1% low and 5% (45 cases); Young's modulus 18% low and 21% (29 cases); index 1% high and 3% (34 cases); dielectric constant κ 3% low and 37% (76 cases); Tauc gap 13% low and 23% (31 cases, and 1 with no value). Over amorphous materials of all sorts, they were 1% high and 2% for 50 bond lengths, and 1% high and 13% for 53 coordination numbers. No formation energy or thermal conductivity was compared.", "properties": {"density": {"bar": "met", "least_change_taken_as_resolved": "12%"}, "Young's modulus": {"bar": "missed, with an error in a change of 21% (23% among films), against a bar of 11% and 64% for predicting no change", "least_change_taken_as_resolved": "26%"}, "refractive index": {"bar": "missed, with an error in a change of 4.1% among films, against a bar of 3.5% and 19% for predicting no change", "least_change_taken_as_resolved": "7%"}, "dielectric constant κ": {"bar": "missed, with an error in a change of 37% (45% among films), against a bar of 15% and 90% for predicting no change", "least_change_taken_as_resolved": "57%"}, "Tauc gap": {"bar": "missed, with an error in a change of 23%, against a bar of 9% and 39% for predicting no change", "least_change_taken_as_resolved": "26%"}, "mean bond length": {"bar": "missed, with an error in a change of 2.7% among films, against a bar of 2% and 22% for predicting no change", "least_change_taken_as_resolved": "4%"}, "mean coordination number": {"bar": "missed, with an error in a change of 13% (15% among films), against a bar of 10% and 69% for predicting no change", "least_change_taken_as_resolved": "17%"}}}, "known_limit": "In the comparison with measurements, five of nine films with much La or Zr had a calculated κ of 1.6 to 1.8 times the measured one, though two of LaLuO₃ had a third too little. So a rise in κ that comes from adding either may not be real.", "atoms_in_the_cell": {"Al": 16, "O": 66, "Zr": 21}, "density_g_per_cm3": 4.57, "youngs_modulus_gpa": 154.63, "mean_coordination": 5.676, "mean_bond_length_angstrom": 2.015, "formation_energy_ev_per_atom": -3.48, "bulk_modulus_gpa": 129.194, "shear_modulus_gpa": 59.449, "failures": [], "structure_from_the_learned_potential": {"cubic_cell_side_angstrom": 10.738, "positions_angstrom": {"Al": [[8.619, 4.059, 0.747], [7.971, 10.008, 4.341], [2.671, 3.252, 3.22], [9.466, 6.686, 2.076], [1.106, 7.892, 8.08], [3.667, 3.947, 8.901], [5.725, 7.723, 4.477], [2.817, 2.087, 10.607], [3.199, 8.39, 2.289], [10.429, 1.57, 0.282], [1.222, 7.329, 0.702], [1.621, 5.282, 7.016], [9.655, 5.063, 6.836], [3.373, 5.277, 1.365], [1.651, 5.935, 3.528], [10.06, 7.419, 4.936]], "O": [[9.423, 9.06, 4.617], [1.953, 5.795, 5.354], [6.094, 6.768, 10.268], [6.558, 6.454, 3.595], [8.828, 3.277, 4.883], [6.156, 4.335, 5.499], [1.014, 3.971, 3.476], [2.144, 10.052, 4.77], [2.691, 1.161, 7.127], [4.89, 5.337, 8.524], [2.512, 6.765, 7.599], [8.471, 8.732, 10.073], [4.56, 6.951, 5.523], [8.626, 5.138, 2.174], [10.277, 10.609, 0.898], [4.482, 2.71, 9.975], [5.477, 1.582, 6.282], [10.374, 8.722, 8.597], [6.711, 3.346, 2.94], [7.664, 6.856, 8.353], [7.497, 10.44, 2.723], [3.135, 5.049, 10.298], [3.386, 3.249, 1.536], [10.379, 1.527, 9.277], [5.224, 5.235, 1.426], [1.76, 7.543, 9.796], [6.727, 8.991, 5.085], [1.475, 8.745, 1.684], [7.804, 1.277, 7.91], [7.831, 0.638, 5.42], [7.036, 3.516, 10.73], [10.711, 6.235, 7.843], [7.621, 9.437, 7.758], [0.614, 8.123, 5.931], [3.084, 4.213, 7.157], [0.343, 3.976, 6.952], [10.497, 0.242, 7.191], [2.963, 0.403, 10.017], [1.361, 1.665, 0.876], [2.257, 1.504, 3.363], [2.566, 7.612, 3.749], [8.013, 0.484, 10.35], [3.363, 5.044, 3.342], [10.526, 0.467, 3.489], [1.727, 5.939, 1.679], [6.218, 9.152, 0.609], [8.774, 5.172, 10.11], [5.724, 1.249, 0.885], [5.053, 0.589, 3.889], [4.566, 8.482, 8.702], [2.084, 2.926, 9.172], [8.264, 4.27, 7.48], [3.639, 3.006, 4.731], [0.625, 1.766, 5.529], [4.322, 9.834, 6.191], [3.821, 7.294, 0.962], [9.113, 6.024, 5.452], [8.125, 7.836, 1.921], [5.575, 0.006, 8.669], [3.415, 10.155, 1.985], [6.219, 3.184, 8.204], [10.248, 7.037, 0.553], [10.635, 6.759, 3.404], [5.037, 8.414, 2.954], [2.112, 9.233, 7.512], [9.583, 2.725, 1.261]], "Zr": [[10.496, 2.503, 3.949], [6.512, 8.587, 9.301], [3.747, 6.817, 9.496], [0.914, 2.078, 7.68], [3.497, 10.396, 8.332], [7.572, 4.749, 4.036], [9.405, 7.016, 9.363], [5.392, 10.508, 2.174], [8.443, 9.776, 1.077], [7.249, 2.618, 6.446], [6.904, 4.99, 8.952], [9.187, 10.471, 8.669], [2.788, 8.122, 5.73], [5.518, 3.23, 1.413], [6.421, 1.65, 9.539], [0.261, 10.309, 5.383], [6.285, 10.478, 6.561], [3.541, 0.964, 5.123], [6.053, 7.15, 1.555], [4.112, 4.832, 5.439], [1.412, 0.047, 2.127]]}}, "structure_relaxed_by_dft": {"cubic_cell_side_angstrom": 10.734, "positions_angstrom": {"Al": [[8.613, 4.058, 0.744], [7.981, 10.018, 4.336], [2.669, 3.258, 3.225], [9.456, 6.684, 2.081], [1.095, 7.896, 8.056], [3.669, 3.942, 8.893], [5.734, 7.724, 4.476], [2.819, 2.091, 10.618], [3.199, 8.387, 2.292], [10.43, 1.571, 0.289], [1.213, 7.325, 0.696], [1.608, 5.28, 7.013], [9.646, 5.051, 6.82], [3.379, 5.287, 1.366], [1.648, 5.93, 3.525], [10.054, 7.42, 4.939]], "O": [[9.423, 9.061, 4.626], [1.952, 5.786, 5.35], [6.096, 6.756, 10.263], [6.563, 6.455, 3.596], [8.835, 3.283, 4.893], [6.146, 4.329, 5.488], [1.014, 3.982, 3.478], [2.147, 10.047, 4.757], [2.698, 1.161, 7.133], [4.886, 5.341, 8.501], [2.508, 6.767, 7.585], [8.467, 8.723, 10.068], [4.566, 6.956, 5.522], [8.611, 5.139, 2.169], [10.279, 10.607, 0.904], [4.487, 2.713, 9.979], [5.461, 1.577, 6.282], [10.361, 8.716, 8.581], [6.71, 3.337, 2.94], [7.669, 6.858, 8.346], [7.494, 10.432, 2.721], [3.151, 5.047, 10.296], [3.379, 3.241, 1.536], [10.383, 1.524, 9.28], [5.226, 5.232, 1.438], [1.742, 7.529, 9.781], [6.731, 9.001, 5.072], [1.476, 8.739, 1.676], [7.789, 1.264, 7.902], [7.828, 0.652, 5.413], [7.035, 3.517, 10.733], [10.707, 6.226, 7.825], [7.615, 9.427, 7.745], [0.617, 8.116, 5.934], [3.069, 4.211, 7.16], [0.338, 3.97, 6.949], [10.49, 0.247, 7.191], [2.982, 0.406, 10.025], [1.366, 1.657, 0.88], [2.245, 1.515, 3.37], [2.565, 7.604, 3.745], [8.018, 0.483, 10.349], [3.362, 5.045, 3.336], [10.51, 0.464, 3.499], [1.728, 5.942, 1.673], [6.22, 9.145, 0.61], [8.773, 5.165, 10.1], [5.726, 1.242, 0.883], [5.047, 0.59, 3.883], [4.559, 8.476, 8.701], [2.086, 2.926, 9.182], [8.253, 4.271, 7.469], [3.638, 3.014, 4.737], [0.635, 1.763, 5.531], [4.319, 9.819, 6.192], [3.823, 7.292, 0.962], [9.104, 6.021, 5.441], [8.121, 7.834, 1.927], [5.574, 0.005, 8.664], [3.412, 10.152, 1.997], [6.211, 3.177, 8.201], [10.235, 7.041, 0.559], [10.632, 6.76, 3.404], [5.031, 8.405, 2.957], [2.103, 9.243, 7.504], [9.589, 2.731, 1.268]], "Zr": [[10.496, 2.505, 3.95], [6.512, 8.568, 9.288], [3.731, 6.815, 9.482], [0.918, 2.08, 7.68], [3.5, 10.389, 8.336], [7.571, 4.746, 4.042], [9.412, 7.015, 9.36], [5.392, 10.497, 2.172], [8.444, 9.772, 1.077], [7.241, 2.616, 6.44], [6.9, 4.986, 8.948], [9.179, 10.474, 8.655], [2.797, 8.124, 5.725], [5.512, 3.224, 1.416], [6.414, 1.64, 9.545], [0.271, 10.304, 5.389], [6.282, 10.476, 6.553], [3.541, 0.976, 5.125], [6.056, 7.144, 1.552], [4.106, 4.838, 5.448], [1.408, 0.039, 2.136]]}}, "run_times": ["melt and quench on the learned potential PET-MAD-S 1.6 (with VASP's single points, to correct its pressure), 6 runs (103 atoms): 2,852 to 9,627 s each on 4 vCPUs (AMD EPYC, Intel Xeon).", "r²SCAN+rVV10 relaxation in VASP, 6 runs (103 atoms): 255 to 843 s each on 16 vCPUs (AMD EPYC, Intel Xeon).", "r²SCAN response to a field in VASP, 4 runs (103 atoms): 920 to 2,273 s each on 16 vCPUs (AMD EPYC, Intel Xeon).", "r²SCAN+rVV10 force constants in VASP, 4 runs (103 atoms): 579 to 1,008 s each on 16 vCPUs (AMD EPYC).", "r²SCAN+rVV10 elastic constants in VASP, 6 runs (103 atoms): 752 to 1,471 s each on 16 vCPUs (AMD EPYC, Intel Xeon).", "HSE06 levels in VASP, 4 runs (103 atoms): 160 to 267 s each on 16 vCPUs (AMD EPYC, Intel Xeon).", "r²SCAN optical spectrum in VASP, 4 runs (103 atoms): 547 to 759 s each on 16 vCPUs (AMD EPYC, Intel Xeon)."]}